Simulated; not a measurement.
{"formula": "AgCo(SO4)2", "space_group": "P-1", "property": "magnetic ground state among collinear orders", "method": {"name": "r²SCAN+U (U = 2.3 eV on Co)", "program": "dft", "known_error": "On oxides and halides with a U in our tests, it told rightly whether a magnet has a net moment or is an antiferromagnet in 158 of 184, missed measured ordered moments by 0.3 μB on average, and gave an order to 10 of 11 that really have none. Its competing phases and elements may have used any of our builds. Put on one zero, their energies agreed within 0.13 meV per atom in nine of ten, but about one magnetic run in fifty ended in another state."}, "notes": ["The moments are spins alone, and a site's is that within a sphere whose radius is about 0.4 of its atom's shortest bond.", "A label such as O1 counts that element's sites, in the structure's order.", "The crystal's structure is within 0.1 Å of space group R-3.", "In our tests on oxides, the gap in r²SCAN with a U missed measured ones by 0.5 eV on average, and was about as often too wide as too narrow.", "With a U, an order of the d orbitals can distort a crystal far more than it really does."], "caution": "Some of these results are doubtful; see the notes after them.", "values": {"magnetic_order": "antiferromagnetic", "kind_of_order_is_decided_in_this_method": false, "net_moment_μB_per_formula_unit": 0.0, "site_moments_μB": {"Co": [3.06, -3.06], "O1": [0.06, -0.06], "O4": [0.07, -0.07], "O2": [0.08, -0.08]}, "list_of_orders": [{"order": "the ground state's order (spins opposed in all of the Co–Co pairs at 4.68 Å, half at 4.72 Å and all at 7.78 Å)", "energy_meV_per_magnetic_atom": -5.6}, {"order": "spins opposed in all of the Co–Co pairs at 4.68 Å, half at 4.72 Å and none at 7.78 Å", "energy_meV_per_magnetic_atom": -5.5}, {"order": "spins opposed in none of the Co–Co pairs at 4.68 Å, all at 4.72 Å and none at 7.78 Å", "energy_meV_per_magnetic_atom": -3.2}, {"order": "spins opposed in none of the Co–Co pairs at 4.68 Å, all at 4.72 Å and all at 7.78 Å", "energy_meV_per_magnetic_atom": -3.1}, {"order": "parallel spins", "energy_meV_per_magnetic_atom": 0}]}, "structure": {"cell": {"a": 4.674, "b": 4.717, "c": 7.769, "alpha": 90.38, "beta": 107.23, "gamma": 119.66}, "sites": [["Ag", "1a", 0, 0, 0], ["Co", "1g", 0, 0.5, 0.5], ["S", "2i", 0.4884, 0.2404, 0.7324], ["O", "2i", 0.1567, 0.2408, 0.6627], ["O", "2i", 0.2464, 0.4955, 0.3357], ["O", "2i", 0.3793, 0.6929, 0.068], ["O", "2i", 0.4261, 0.9133, 0.663]], "relaxed_in": "r²SCAN+U (U = 2.3 eV on Co)", "starting_structure": "a calculated one from the Alexandria database"}, "ground_state": {"method": "r²SCAN+U", "program": "dft", "energy_above_hull_meV_per_atom": 46}, "notes_on_the_results": {"notes": ["By their coarse meshes of k-points, the list's energies can be several meV off.", "The crystal's relaxation began in space group R-3 with 12 atoms in the primitive cell, and didn't keep that symmetry.", "Another structure of this formula, one built by analogy with a form of AgRhS₂O₈, in space group C2/m, lies 43 meV per atom below the crystal.", "Spins are opposed in all of the Co–Co pairs at 4.67 Å and in half at 4.72 Å. The spins form alternating (1 0 −1) layers, 4.0 Å apart.", "This is the lowest state found from nine collinear starts. The list's distances and energies, per Co, are from rougher runs with fewer k-points, on the structure relaxed from parallel spins. With the two compared states relaxed and with the full k-points, this state lies 6.0 meV per Co below parallel spins. The list leaves out further states, from 0.0 up.", "The electrons with a U may settle in several states, and this is the lowest that a search found in this cell. The orbitals with a U have less symmetry than the starting structure, and the atoms were free to follow. A run that starts from free atoms' orbitals, with high parallel spins, ends instead in a metal. That lies 28 meV per atom above the lowest state that a search of the orbitals finds, with both on a starting guess that a learned potential had relaxed and DFT hadn't."]}}